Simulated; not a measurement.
{"fragment": "MoOI2", "formula": "MoOI2", "covered_by": "O*, 9 in the cell, or 8.0 a nm²", "face": "Mo(110)", "about": "Part of a network of reactions for the thermal atomic layer deposition of Mo on itself. The slab was cut from the crystal at rev-vdW-DF2's lattice (a = 3.149 Å), and is 6.7 Å thick, with its lowest 50% of atoms held. In rev-vdW-DF2's tests of this slab with Cl, CO and an adatom, a finer k-mesh than the energies' moved an energy of adsorption by up to 0.03 eV (1.5%), a wider cell (where the site was the same) by 0.02 eV (0.8%), and more held layers by 0.02 eV (0.9%), where the percentages are of those energies' mean size. ", "method": "Plane-wave PAW DFT in our DFT code. rev-vdW-DF2 made the structures and vibrations, from starts that learned potentials proposed, and r²SCAN+rVV10, optB88-vdW and RPBE are single points on those structures. optB88-vdW is close kin to rev-vdW-DF2, so their agreement shows little. RPBE has no dispersion, so it binds large fragments too weakly, to the slab and to each other. A star marks what is adsorbed. Energies are electronic, with no zero-point energy unless they say so. PET-MAD ran with D3 dispersion. The slab is Mo64, with its lowest 32 atoms held, in a cell of 1.12 nm² by 22.5 Å, with a dipole correction. Its k-mesh is 2×2 shifted for structures and 3×3 for energies, which are extrapolated from a Gaussian smearing of 0.2 eV. Each energy had a search for lower electronic states. rev-vdW-DF2's also tested for a magnet, and the other methods have spin only where it found one. In a bond or a structure the slab's atoms are marked (s) and the layer's (l), and z is from the slab's highest atom under the layer alone. Atoms count as bonded within 1.22 times the sum of their covalent radii plus 0.1 Å, and hollows of different stacking aren't told apart. Wavenumbers are with the slab held still, so by the reduced mass the stretch of a bond to one of its atoms is too low, by up to about half where that atom is much the lighter. The layer is held still too, so the stretch of a heavy atom's bond to one of its light atoms can be several times too low. The layer's copies are spectators, and whatever the equation names is added to them. Every structure has that same count, which stay whole on the slab but are arranged anew, and its energy is taken against the layer alone, as its own search arranged it, which needn't be the lowest way. What is added can squeeze the spectators into the rest of a small cell, which can cost more than on a wide face at this coverage. Only a metal atom that is added, bare or in a complex, may bond to spectators, and not if one of its ligands is their like. Any other bond to one counts as another species, and so as another step. Whether such a layer would form, or last at a process's temperature, isn't tested here.", "the_layer_alone_in_rev-vdW-DF2": {"copies_by_their_bonds": {"O to 3 Mo": 9}}, "known_errors": ["Against 9 binding energies of H, O and small molecules on Ru, Rh and Ir, derived from measurements, the mean absolute error was 0.33 eV (29% of the mean size) in rev-vdW-DF2, 0.49 (43%) in r²SCAN+rVV10, 0.33 (29%) in optB88-vdW and 0.29 (25%) in RPBE. In rev-vdW-DF2, all of them were too strong. RPBE's error is mostly that of NH₃ and two alkanes, which it binds too weakly or not at all. In rev-vdW-DF2, 7 differences between them of over 0.2 eV (0.61 on average) were 25% off, and 100% had the right sign. So rev-vdW-DF2 missed our pass mark (0.2 eV and 25%, with differences under 50% off and 85% right in sign). Trends between faces are barely tested. No measured case had a halogen, a precursor or a large ligand, or was on Mo or a compound.", "In all 26 whole reactions that were checked against tabulated enthalpies (of metal halides, carbonyls and RuO₄), all four methods put the way from the gaseous precursor to the film too far uphill, by a mean 1.6 to 1.9 eV a molecule (47% to 57% of the mean size). Their spread doesn't show this error, and how it's shared among the steps is unknown.", "That check is of clean faces. Among spectators only two values were checked, water's binding among O on Ru and CO's barrier to burning among O on Rh (with 0.44 of a layer, against the measured 0.5), and the mean absolute error was 0.18 eV (20% of the mean size) in rev-vdW-DF2, 0.33 (37%) in r²SCAN+rVV10, 0.18 (21%) in optB88-vdW and 0.27 (30%) in RPBE. These are too few for a pass.", "A lower arrangement may exist. A fragment that is no step's reactant has seldom had such a start.", "Of 161 random states and tops on covered faces, a search twice as long from another seed found one lower by over 0.1 eV for 29 (18%), by 1.12 eV at most, and only a higher one for 25. It found one for 1 of the 2 that had none.", "In 14 random cases with no spin in the narrower cells, VASP's r²SCAN+rVV10 gave the saddles' heights over their two ends within 0.008 eV of this program's on average (1.0% of their mean size), and 0.04 eV at worst."], "search": "The learned potential PET-MAD relaxed 72 starts, and then 32 changes to the lowest. Some were set aside, as it bonded to a spectator (34 starts); it broke up (3 starts). Another learned potential relaxed the lowest again. DFT relaxed 5 of the proposed structures.", "reaction": "MoOI2(g) → MoOI2*", "its_energy_eV": {"covered": {"rev-vdW-DF2": -4.61, "r²SCAN+rVV10": -4.77, "optB88-vdW": -4.32, "RPBE": -2.25, "range": "2.52 eV, 63% of their mean size (0.45 eV without RPBE)", "signs": "agree"}, "clean": {"rev-vdW-DF2": -6.25, "r²SCAN+rVV10": -6.53, "optB88-vdW": -6.12, "RPBE": -4.19}}, "rise_from_the_clean_face_eV": {"rev-vdW-DF2": 1.64, "r²SCAN+rVV10": 1.77, "optB88-vdW": 1.8, "RPBE": 1.93, "range": "0.29 eV, 16% of their mean size (0.16 eV without RPBE)", "signs": "agree"}, "in_rev-vdW-DF2": {"bonded": "Mo to 4 Mo; I to 3 Mo (×2); O to 3 Mo", "bonded_on_the_clean_face": "Mo to 4 Mo; I to 3 Mo (×2); O to 3 Mo", "bonds_to_the_slab_Å": {"Mo1–Mo(s)": [2.48, 2.5, 2.69, 2.86], "I2–Mo(s)": [2.92, 2.96, 3.17], "I3–Mo(s)": [2.96, 2.99, 3.0], "O4–Mo(s)": [2.08, 2.1, 2.23]}, "own_bonds_Å": {"Mo1–I2": 2.76, "Mo1–I3": 3.01, "Mo1–O4": 2.09}, "bader_charge_e": -1.19, "bader_charges_e": {"Mo1": 0.49, "I2": -0.29, "I3": -0.32, "O4": -1.07}, "work_function_eV": {"the_layer_alone": 5.43, "with_it": 4.93}, "wavenumbers_cm-1": "45 55 70 83 94 99 141 189 218 362 401 519", "to_the_nearest_spectators_Å": ["O4–O(l) 2.85", "O4–O(l) 3.20", "I3–O(l) 3.38"], "structure_Å": "Mo1 0.00 0.00 1.63; I2 0.75 -2.56 2.33; I3 -2.94 0.19 2.28; O4 -0.17 2.04 1.19; Mo(s) -0.75 -1.45 -0.23; Mo(s) -1.56 1.25 -0.17; Mo(s) 1.96 -1.25 -0.03; Mo(s) 1.22 1.26 -0.15; Mo(s) 0.14 -3.94 -0.16; Mo(s) -3.44 -1.48 -0.14; Mo(s) -4.22 1.12 -0.22; Mo(s) 0.23 3.81 -0.10; O(l) -1.10 4.73 1.07; O(l) 1.65 4.66 1.10; O(l) -5.49 2.02 1.04"}, "doubts": ["Some of these results are doubtful; see the notes after them."], "notes_on_the_results": {"doubts": ["In rev-vdW-DF2 3 of 5 starts of MoOI2* on the clean face didn't stay as they were. The lowest of those became MoOI* + I*, 0.50 eV below the given state, which may be short-lived."]}, "run_times": ["a search for a fragment's layers with the learned potential PET-MAD (89 atoms): 1,288 s on 16 vCPUs (AMD EPYC).", "anneals by molecular dynamics, and relaxations with a learned potential, and not DFT (73 atoms): 126 s on one shared H100.", "relaxations with a learned potential, and not DFT, 2 runs (73 to 77 atoms): 1 s each on one shared H100.", "rev-vdW-DF2 relaxation of a slab in our DFT code, 10 runs (73 to 77 atoms): 36 to 403 s each on 16 vCPUs (AMD EPYC, Intel Xeon).", "rev-vdW-DF2 single point on a slab in our DFT code, with a search for lower electronic states, 3 runs (73 to 77 atoms): 18 to 448 s each on 16 vCPUs (AMD EPYC).", "a search for a fragment's poses with the learned potential PET-MAD (68 atoms): 349 s on 16 vCPUs (AMD EPYC).", "a search for a fragment's poses among spectators with the learned potential PET-MAD (77 atoms): 238 s on 16 vCPUs (AMD EPYC).", "r²SCAN+rVV10 single point on a slab in our DFT code, with a search for lower electronic states, 2 runs (73 to 77 atoms): 95 to 193 s each on 16 vCPUs (AMD EPYC).", "optB88-vdW single point on a slab in our DFT code, with a search for lower electronic states, 2 runs (73 to 77 atoms): 36 to 94 s each on 16 vCPUs (AMD EPYC, Intel Xeon).", "RPBE single point on a slab in our DFT code, with a search for lower electronic states, 2 runs (73 to 77 atoms): 32 to 56 s each on 16 vCPUs (AMD EPYC, Intel Xeon).", "rev-vdW-DF2 force constants of an adsorbate by finite differences in our DFT code (77 atoms): 248 s on 16 vCPUs (AMD EPYC)."]}